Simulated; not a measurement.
{"series": "H adatoms on faces of Ru", "what_changes": "the face", "about": "These values are gathered from the members' own records, and the series may have further members that aren't given here. A pair of members is compared in the methods that have both. The methods disagree on it if two put it in opposite orders, each by more than any stated margin, and it's otherwise too close to tell if one is within that margin. Signs are counted likewise. A percentage is null where the mean size is within the margin. Agreement between methods doesn't show that they're right.", "quantities": [{"quantity": "barrier for hopping, in the easiest direction, in eV", "methods_and_checks": ["Plane-wave PAW in the DFT code. Sites and paths were searched on a learned potential that was corrected to each member's first method, and were converged in every semilocal one, while any hybrid's values are single points. A barrier for hopping is the highest saddle on the lowest route that was found from the adatom's lowest site to a copy of it, less that site's energy. On flat faces, mostly of metals, r²SCAN+rVV10's barriers have a median error of 26% against 87 measurements, which misses our mark of 20%."], "members": [{"member": "Ru(0001)", "note": "Its own record lists a doubt.", "r²SCAN+rVV10": 0.146, "PBEsol": 0.154, "RPBE": 0.135}, {"member": "Ru(10-10)", "note": "Its own record lists a doubt.", "PBEsol": 0.128, "r²SCAN+rVV10": 0.157, "RPBE": 0.123}], "agreement": {"margin": 0.02, "all methods": {"on_each_member's_sign": {"agree": 2, "disagree": 0}, "on_each_pair's_order": {"agree": 0, "disagree": 0, "too_close_to_tell": 1}}, "PBEsol against r²SCAN+rVV10": {"on_each_member's_sign": {"agree": 2, "disagree": 0}, "on_each_pair's_order": {"agree": 0, "disagree": 0, "too_close_to_tell": 1}, "mean_difference": -0.0105, "mean_absolute_difference_as_percent_of_the_mean_size": 12.2, "mean_absolute_difference_in_changes_between_members_as_percent_of_their_mean_size": null}, "RPBE against r²SCAN+rVV10": {"on_each_member's_sign": {"agree": 2, "disagree": 0}, "on_each_pair's_order": {"agree": 0, "disagree": 0, "too_close_to_tell": 1}, "mean_difference": -0.0225, "mean_absolute_difference_as_percent_of_the_mean_size": 14.9, "mean_absolute_difference_in_changes_between_members_as_percent_of_their_mean_size": null}}}, {"quantity": "adsorption energy, in eV", "methods_and_checks": ["Plane-wave PAW in the DFT code. Sites and paths were searched on a learned potential that was corrected to each member's first method, and were converged in every semilocal one, while any hybrid's values are single points. An adsorption energy is from the clean slab and the free atom, and is negative where the atom binds. Against 26 measured adsorption energies of metal atoms, nearly all on metals, r²SCAN+rVV10's median error is 26% (0.53 eV; always guessing the measured median gives 15%), and it binds too strongly in 21. That misses our mark of 10%."], "members": [{"member": "Ru(0001)", "note": "Its own record lists a doubt.", "r²SCAN+rVV10": -3.055, "PBEsol": -3.14, "RPBE": -2.781}, {"member": "Ru(10-10)", "note": "Its own record lists a doubt.", "PBEsol": -3.04, "r²SCAN+rVV10": -2.962, "RPBE": -2.699}], "agreement": {"margin": 0.02, "all methods": {"on_each_member's_sign": {"agree": 2, "disagree": 0}, "on_each_pair's_order": {"agree": 1, "disagree": 0}}, "PBEsol against r²SCAN+rVV10": {"on_each_member's_sign": {"agree": 2, "disagree": 0}, "on_each_pair's_order": {"agree": 1, "disagree": 0}, "mean_difference": -0.0815, "mean_absolute_difference_as_percent_of_the_mean_size": 2.7, "mean_absolute_difference_in_changes_between_members_as_percent_of_their_mean_size": 7.5}, "RPBE against r²SCAN+rVV10": {"on_each_member's_sign": {"agree": 2, "disagree": 0}, "on_each_pair's_order": {"agree": 1, "disagree": 0}, "mean_difference": 0.269, "mean_absolute_difference_as_percent_of_the_mean_size": 8.9, "mean_absolute_difference_in_changes_between_members_as_percent_of_their_mean_size": 11.8}}}]}